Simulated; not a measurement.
{"guest": "Sn", "face": "θ-CuAl₂(001)", "about": "Sn in place of Cu, from the face inwards. That bears on whether it gathers at the face of a growing film of CuAl2, or is buried in it. The face was cut from the crystal with a = 6.04, c = 4.87 Å, with Al outermost.", "method": "Plane-wave PAW DFT in VASP 6.6.1, with its usual datasets at 450 eV. rev-vdW-DF2 made the structures, from the proposals of the learned potential PET-MAD. RPBE, BEEF-vdW and r²SCAN+rVV10 are single points on those, with all lengths scaled to each one's own lattice. The face is an ideal one, in a small cell with no other defect, and energies are electronic unless they say otherwise. The slab is Al48Cu20, 11.9 Å thick with its lowest 24 atoms held, in a cell of 0.73 nm² by 25.7 Å. Its k-mesh is 3×3 for structures and 4×4 shifted for energies, which are extrapolated from a Gaussian smearing of 0.2 eV, and have a dipole correction. The slab's runs have no spin, and each state was tested for a magnet from one start in rev-vdW-DF2. Against rev-vdW-DF2's, lengths are +1.1% in RPBE, +0.4% in BEEF-vdW, -1.1% in r²SCAN+rVV10. The guest is counted from solid α-Sn, and the atom that it replaces from solid Cu, which needn't be in equilibrium with this compound.", "search": "One Cu atom was replaced in each of 2 of its planes. At each site, PET-MAD relaxed 32 starts up to 1.5 Å off the site, and DFT the lowest one or two that stayed within 2.4 Å of it and left the other atoms on theirs. Any structure in which whole planes of the film had slid was set aside, even if lower, since these values are for the unfaulted film. The guest may be lower between the atoms, on top of the face, or where a neighbour has filled the site, none of which is sought here, and nor is any barrier.", "known_errors": ["Our check against measurements, mostly quoted ones, had only lone atoms in pure metals, with no halogen and only two on a lattice site. It added the interstitials' zero-point energies. For the deepest H's energy against the enthalpy of solution in the bulk, in 14 cases (H), rev-vdW-DF2 was off by a mean 0.11 eV (24% of their mean size), and by 21% in the changes between them, which met our mark. The first figure is 42% in RPBE, 52% in BEEF-vdW and 23% in r²SCAN+rVV10. For the face's state against the deepest, beside the enthalpy of segregation, in 15 cases (C, S, Si and H), rev-vdW-DF2 was off by a mean 0.29 eV (23% of their mean size), and by 56% in the changes between them, which missed our mark. The first figure is 25% in RPBE, 25% in BEEF-vdW and 30% in r²SCAN+rVV10. Those on a lattice site were off by 0.70 eV (50%) and 0.75 eV (79%), against measurements that we had marked beforehand as weak.", "In random samples, the differences between a case's states and tops moved by a mean 0.01 eV (1% of their mean size) and at most 0.10 eV, in 174 cases, with two more k-points each way in rev-vdW-DF2. Lone atoms' formation energies then moved by a mean 0.01 eV (1% of their mean size) and at most 0.14 eV, in 171 cases. The Bader charges' grid wasn't tested.", "Our DFT code, a second code with its own datasets, differed on the energies between states and tops by a mean 0.02 eV (1% of their mean size) and at most 0.14 eV, in 122 cases, and in r²SCAN+rVV10 by a mean 0.02 eV (1% of their mean size) and at most 0.15 eV, in 122 cases. It didn't repeat the formation energies.", "On lattice sites, a larger slab moved those differences in rev-vdW-DF2 by a mean 0.11 eV (13% of their mean size) and at most 0.53 eV, in 18 cases, and the formation energies by a mean 0.09 eV (5% of their mean size) and at most 0.59 eV, in 20 cases.", "Between the atoms, a larger slab moved those differences in rev-vdW-DF2 by a mean 0.08 eV (4% of their mean size) and at most 0.37 eV, in 9 cases, and the formation energies by a mean 0.05 eV (4% of their mean size) and at most 0.20 eV, in 9 cases.", "With three times the starts, on the same potential, 1 of 119 states and 1 of 15 tops were new or over 0.05 eV lower."], "sites": [{"site_under_the_outermost_atoms_Å": 1.0, "outcome": "No minimum was found with the guest on that site. DFT's starts ended 2 with the guest over 2.4 Å from the site."}, {"site_under_the_outermost_atoms_Å": 3.5, "the_guest_lies": "in the site", "formation_energy_eV": {"rev-vdW-DF2": 1.98, "RPBE": 2.03, "BEEF-vdW": 2.08, "r²SCAN+rVV10": 2.41, "range": "0.43 eV, 20% of their mean size", "signs": "agree"}, "in_rev-vdW-DF2": {"move_off_the_site_Å": 0.29, "height_over_the_clean_face's_outermost_atoms_Å": -3.18, "nearest_neighbours_Å": {"Cu": [2.64, 2.74], "Al": [2.75, 2.76, 2.76, 2.76, 2.88, 2.88, 2.88, 2.88]}, "bader_charge_e": -1.31, "largest_move_of_a_film_atom_Å": 0.54, "it_and_its_neighbours_Å": "Sn 0.00 0.00 -3.18; Cu 0.00 0.00 -5.82; Cu 0.01 -0.01 -0.44; Al -0.85 2.34 -2.01; Al -2.34 -0.85 -1.99; Al 0.85 -2.34 -2.00; Al 2.34 0.84 -1.99; Al -2.25 0.85 -4.76; Al 2.25 -0.85 -4.76; Al 0.85 2.25 -4.76; Al -0.85 -2.25 -4.76"}}], "run_times": ["rev-vdW-DF2 single points on a crystal at several volumes in VASP, 3 runs (1 to 6 atoms): 406 to 532 s each on 16 vCPUs (AMD EPYC).", "RPBE single points on a crystal at several volumes in VASP, 3 runs (1 to 6 atoms): 24 to 125 s each on 16 vCPUs (AMD EPYC, Intel Xeon).", "BEEF-vdW single points on a crystal at several volumes in VASP, 3 runs (1 to 6 atoms): 333 to 625 s each on 16 vCPUs (AMD EPYC, Intel Xeon).", "r²SCAN+rVV10 single points on a crystal at several volumes in VASP, 3 runs (1 to 6 atoms): 81 to 693 s each on 16 vCPUs (AMD EPYC).", "a search with the learned potential PET-MAD, 3 runs (68 atoms): 63 to 149 s each on 16 vCPUs (AMD EPYC, Intel Xeon).", "rev-vdW-DF2 relaxation of a slab in VASP, with the learned potential PET-MAD choosing the steps, 6 runs (68 atoms): 554 to 1,069 s each on 16 vCPUs (AMD EPYC, Intel Xeon).", "rev-vdW-DF2 single point on a slab in VASP, with Bader's charges by critic2, 2 runs (68 atoms): 298 to 421 s each on 16 vCPUs (AMD EPYC).", "RPBE, BEEF-vdW and r²SCAN+rVV10 single points on a slab in VASP, 2 runs (68 atoms): 2,219 to 2,288 s each on 16 vCPUs (AMD EPYC, Intel Xeon).", "rev-vdW-DF2 test for spin in VASP, 2 runs (68 atoms): 1,249 to 2,000 s each on 16 vCPUs (AMD EPYC)."]}